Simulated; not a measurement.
{"formula": "V7Fe6", "space_group": "R-3m", "property": "magnetic ground state among collinear orders", "method": {"name": "r²SCAN", "program": "dft", "known_error": "On metals of V to Ni other than oxides and halides in our tests, it told rightly whether a magnet has a net moment or is an antiferromagnet in 82 of 96, made strong magnets' net moments 14% too large on average, and gave moments to 13 of 22 that have no magnetic order. Its competing phases and elements may have used any of our builds. Put on one zero, their energies agreed within 0.13 meV per atom in nine of ten, but about one magnetic run in fifty ended in another state."}, "notes": ["The moments are spins alone, and a site's is that within a sphere whose radius is about 0.4 of its atom's shortest bond.", "A label such as V1 counts that element's sites, in the structure's order.", "The polarisation is averaged over about 0.1 eV.", "Moments that are too large can reverse the polarisation's sign, as they do in iron.", "r²SCAN puts the magnetic metals Cr, Fe and Co too low in energy beside many of their compounds, so one that has been made can seem unstable, most of all where that element is among its competing phases.", "In our tests r²SCAN made most magnetic metals' net moments too large, a few by over half. A weak moment can be several times too large, and even a large one may not be real."], "caution": "Some of these results are doubtful; see the notes after them.", "values": {"magnetic_order": "ferrimagnetic", "kind_of_order_is_decided_in_this_method": false, "net_moment_μB_per_formula_unit": 8.83, "magnetisation_T": 0.64, "site_moments_μB": {"V1": -0.86, "V2": -0.6, "V3": 0.62, "V4": -0.45, "Fe": 1.92}, "spin_polarisation_at_fermi_level_percent": 6, "list_of_orders": [{"order": "the ground state's order (spins opposed in none of the Fe–Fe pairs at 2.30 Å, all of the Fe–V1 pairs at 2.40 Å, none of the Fe–V3 pairs at 2.75 Å and none of the Fe–Fe pairs at 4.50 Å)", "energy_meV_per_magnetic_atom": 0}, {"order": "spins opposed in none of the Fe–Fe pairs at 2.30 Å, all of the Fe–V3 pairs at 2.75 Å and all of the Fe–Fe pairs at 4.50 Å (0.6 μB on only 2/3 of the V)", "energy_meV_per_magnetic_atom": 5.1}, {"order": "spins opposed in none of the Fe–Fe pairs at 2.30 Å, all of the Fe–V1 pairs at 2.40 Å, none of the Fe–V3 pairs at 2.75 Å and all of the Fe–Fe pairs at 4.50 Å", "energy_meV_per_magnetic_atom": 9.1}]}, "structure": {"cell": {"a": 4.685, "c": 25.287}, "sites": [["V", "3a", 0, 0, 0], ["V", "6c", 0, 0, 0.1665], ["V", "6c", 0, 0, 0.3508], ["V", "6c", 0, 0, 0.4547], ["Fe", "18h", 0.1637, 0.8363, 0.7443]], "relaxed_in": "r²SCAN", "starting_structure": "a guess, made by putting other elements into another crystal's structure, and relaxing or resizing it with learned potentials"}, "ground_state": {"method": "r²SCAN", "program": "dft", "energy_above_hull_meV_per_atom": 107}, "notes_on_the_results": {"notes": ["By their coarse meshes of k-points, the list's energies can be several meV off.", "The magnetic order is undecided, since the lowest states are too close to rank with confidence. One of them has opposed spins and no net moment, and the values are for another. Spins are parallel out to 2.30 Å, and opposed in all of the Fe–V1 pairs at 2.40 Å and in all of the Fe–V2 pairs at 2.62 Å. That leaves out the V atoms with smaller moments.", "This is the lowest state found from 79 collinear starts. The list's distances and energies, per magnetic atom, are from rougher runs with fewer k-points, on the structure relaxed from parallel spins. Some spins of a parallel start turned over by themselves, so there is no relaxed parallel state to compare with. One of the rougher runs did end with its spins parallel on V3 and Fe with V1, V2, V4 and the smaller Fe opposed (0.3 to 2.3 μB on Fe), at +54 on the list's scale. The list leaves out further states, from +54 up. The atoms that count as magnetic here are 5/7 of the V and all of the Fe."]}}